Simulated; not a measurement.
{"formula": "Nb2WSe2S4", "space_group": "Cm", "property": "one free layer's structure and bands, and the energy to peel it off the crystal", "method": {"name": "r²SCAN+rVV10", "program": "dft", "known_error": "In our tests its exfoliation energies lay within the wide scatter of measurements for three crystals and 35% under the one measurement for a fourth, and of gapless layers only graphene has been compared, whose work function it put 0.3 eV too low."}, "notes": ["The layer is polar, so its work functions are for its lower face and then its upper one, by the heights in its structure.", "The layer's values leave out spin–orbit coupling.", "The shortest contact between the crystal's layers is Se–S.", "The layer was relaxed with about 14 Å of vacuum between its images, keeping its symmetry, and wasn't tested for distortions or unstable vibrations. Its cell is converged to about 0.3% by its stress, with any steps made between relaxations in fixed cells.", "The space group and the ground state are the bulk crystal's, as are the sizes of the errors in the later notes, though their warnings about the method hold for the layer too."], "caution": "Some of these results are doubtful; see the notes after them.", "values": {"exfoliation_energy_meV_per_Å2": 23.9, "exfoliation_energy_meV_per_atom": 76, "exfoliation_energy_from_a_better_stacking_meV_per_Å2": 24.5, "layer_band_gap_eV": 0.0, "layer_states_at_fermi_level_per_eV_per_atom": 0.61, "layer_work_function_eV": [6.07, 5.84], "layer_step_in_vacuum_level_eV": 0.23, "layer_magnetic_order": "none", "layer_thickness_between_outermost_nuclei_Å": 3.26, "layer_strain_when_freed_percent": 0.0, "layer_spacing_in_the_crystal_Å": 6.22, "shortest_contact_between_layers_Å": 3.55}, "structure": {"free_layer": {"layer_group_in_its_standard_setting": "cm11", "cell": {"a": 5.761, "b": 5.77, "gamma": 119.95}, "columns": ["element", "x", "y", "height_Å"], "atoms": [["Nb", 0.1663, 0.3308, -0.085], ["Nb", 0.8356, 0.6692, -0.085], ["W", 0.4942, 0.0, -0.073], ["Se", 0.4985, 0.6732, 1.629], ["Se", 0.8253, 0.3268, 1.629], ["S", 0.1735, 0.0, -1.629], ["S", 0.499, 0.6758, -1.577], ["S", 0.8232, 0.3242, -1.577], ["S", 0.1715, 0.0, 1.454]], "relaxed_in": "r²SCAN+rVV10"}, "bulk_crystal": {"cell": {"a": 5.761, "b": 10, "c": 6.513, "beta": 107.13}, "sites": [["Nb", "4b", 0, 0.1652, 0], ["W", "2a", 0.4943, 0, 0.0021], ["Se", "4b", 0.2526, 0.3364, 0.2747], ["S", "2a", 0.0905, 0, 0.7521], ["S", "2a", 0.2534, 0, 0.2483], ["S", "4b", 0.08, 0.3379, 0.7594]], "relaxed_in": "r²SCAN+rVV10", "starting_structure": "a calculated one, made by putting other elements into a structure from the Materials Project or the Crystallography Open Database and relaxing it with the learned potential PET-OMat"}}, "ground_state": {"method": "r²SCAN+rVV10", "program": "dft", "energy_above_hull_meV_per_atom": 37, "magnetic_order": "ferromagnetic", "kind_of_order_is_decided_in_this_method": false}, "notes_on_the_results": {"notes": ["By an estimate from runs of rigid layers, the crystal would gain 0.6 meV/Å² by sliding its layers to another stacking.", "The crystal's moments died in the free layer, and its values are without them. A run can lose moments even where they would lower its energy, so the layer may still be magnetic.", "The remaining notes are on the crystal's structure and ground state.", "DFT often gives a metal weak moments that the real one lacks, so this one's may not be real."]}, "run_times": {"this_property": ["r²SCAN+rVV10 single point, 19 runs (9 atoms): from 11 s (100 k-points, cell with vacuum) to 3.2 min (1,100 k-points, spin-polarised) on 16 vCPUs, summing to 24 min.", "r²SCAN+rVV10 relaxation in a fixed cell, 4 runs (9 atoms, 100 k-points, spin-polarised, cell with vacuum, 5 steps): 20 to 52 s each on 16 vCPUs (AMD EPYC), summing to 2.5 min.", "r²SCAN+rVV10 single point with band energies (9 atoms, 100 k-points, bands at 138 k-points, cell with vacuum): 16 s on 16 vCPUs (AMD EPYC).", "Together these used 7.1 vCPU-hours."]}}